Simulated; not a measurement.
{"formula": "CuRuF7", "space_group": "Imma", "property": "refractive index and optical absorption", "method": {"name": "r²SCAN by independent particles, moved to HSE06's gap, without excitons, local fields, phonons or spin–orbit coupling", "program": "dft", "known_error": "We have no test on magnets, and in our tests on 54 other crystals with direct gaps over 1.2 eV, it missed the refractive index measured below the gap by 3% on average."}, "notes": ["The onsets share the error of HSE06's gap. In our tests on 44 magnetic insulators of 3d metals, HSE06 missed the measured gap, mostly an edge of absorption, by 0.7 eV on average, and was usually too wide.", "Coordinates of k are in the reciprocal axes of the conventional cell.", "The remaining notes are on the crystal's structure and ground state.", "r²SCAN can choose the wrong magnetic order, or give one to a crystal that really has none."], "caution": "Some of these results are doubtful; see the notes after them.", "values": {"refractive_index_at_long_wavelengths": 1.72, "electronic_permittivity": 2.96, "refractive_index_at_589_nm": 1.8, "refractive_index_at_589_nm_by_polarisation": {"along a": 1.77, "along b": 1.84, "along c": 1.78}, "birefringence_at_long_wavelengths": 0.07, "birefringence_at_589_nm": 0.131, "abbe_number": 9.4, "onset_of_direct_absorption_at_1_per_μm_eV": 3.07, "onset_above_band_gap_eV": 0.01, "onset_of_direct_absorption_at_10_per_μm_eV": 3.08, "direct_absorption_at_589_nm_per_μm": 0, "efficiency_of_an_ideal_solar_cell_0.5_μm_thick_by_direct_absorption_percent": 3.5}, "structure": {"cell": {"a": 7.013, "b": 11.051, "c": 6.851}, "sites": [["Cu", "4c", 0.25, 0.25, 0.25], ["Ru", "4a", 0, 0, 0], ["F", "4e", 0, 0.25, 0.3334], ["F", "8h", 0, 0.0315, 0.7361], ["F", "16j", 0.1894, 0.1193, 0.0385]], "relaxed_in": "r²SCAN", "starting_structure": "a guess, made by putting other elements into another crystal's structure, and relaxing or resizing it with learned potentials"}, "ground_state": {"method": "r²SCAN", "program": "dft", "energy_above_hull_meV_per_atom": 0, "magnetic_order": "antiferromagnetic"}, "notes_on_the_results": {"notes": ["Every transition is moved up by 2.01 eV, which makes the least direct gap 3.07 eV, as in HSE06. That is also its band gap, to within 0.02 eV.", "The transition across r²SCAN's least direct gap, at the zone-boundary point k = (0, 1, 0), is weak: its Kane energy 2|p|²/m is 0.08 eV, as a mean over polarisations (0.05 along a, 0.15 along b and 0.04 along c). The first transition at that point whose mean Kane energy is 1 eV or more lies 3.01 eV higher. But absorption is strong just above that gap, so the transition across the least direct gap doesn't describe the edge.", "Some polarisation reaches 1 per μm at 3.07 eV, and at 3.43 eV all of them do, a spread of 0.36 eV. In between, the strongest absorption falls back to 0.67 per μm, at 3.36 eV.", "Up to 10 eV, the mean ε₂, smoothed, has 6 peaks, of which the lowest in energy and the most prominent are 1.9 at 3.2 eV, 1.6 at 5.1 eV, 6.4 at 6.1 eV and 3.0 at 9.1 eV.", "Sunlight (AM1.5G) offers 1.6 mA/cm² above the band gap of 3.06 eV, of which a film 500 nm thick on a mirror, with no reflection at its front, absorbs 1.4. With only the radiative loss of a perfect absorber with that gap, a film's efficiency would be 3.5%. That is as uncertain as the absorption near the edge.", "The shift exceeds the gap that it corrects, so the strength of the absorption near the edge is uncertain. Where that absorption is strong, the index is uncertain too, even at long wavelengths. In a magnet one shift for all transitions is crude, and those within an ion's own shell, which colour many such crystals, are missing. Its magnetic order, with its orbitals, has less symmetry than the given structure, and so adds to any difference between polarisations. Domains, or warmth, would average that part out.", "The order of its spins splits polarisations that the given structure makes alike, so the spread of the onsets is unsure, and the birefringence may owe something to that order.", "The remaining notes are on the crystal's structure and ground state.", "In its magnetic order, a distortion strains the crystal by up to 0.7% and shifts atoms by up to 0.03 Å, which is averaged out in the structure that is given.", "Without a U, the gap in r²SCAN of a compound with moments on an open d shell can be several times too narrow.", "The ground state leaves out spin–orbit coupling, which is strong on Ru, and can change or remove the moments, and with them the order and any gap."]}, "run_times": {"this_property": ["HSE06 single point with band energies (18 atoms, 3×3×3 k-mesh, bands at 6 k-points, spin-polarised): 73 s on 16 vCPUs (AMD EPYC).", "r²SCAN single point with independent-particle optics, 2 runs (18 atoms, 144 k-points, spin-polarised): 80 s (1 k-point for the optics, 34 empty bands) and 31 min (67 empty bands) on 16 vCPUs (AMD EPYC).", "Together these used 8.9 vCPU-hours."]}}